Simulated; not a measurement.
{"formula": "BaAg2GeS4", "space_group": "I-42m", "property": "electric field gradients and quadrupole couplings", "method": {"name": "r²SCAN", "program": "dft", "known_error": "In our tests on 74 crystals, 83 quadrupole couplings of various elements lay typically 10% from the measured ones, and within 25% four times in five, though small ones can be far off."}, "notes": ["The gradients are for atoms at rest. Vzz is the tensor's principal value of largest size. A coupling is the size of eQVzz/h, for the isotope's tabulated quadrupole moment Q (Stone, IAEA, INDC(NDS)-0833, 2021).", "The remaining notes are on the crystal's structure and ground state.", "r²SCAN puts Cu's and Ag's filled d levels too high, so such a compound's gap is typically 0.6 to 1.1 eV too narrow, and can close."], "structure": {"cell": {"a": 6.829, "c": 8.135}, "sites": [["Ag", "4d", 0, 0.5, 0.25], ["Ba", "2a", 0, 0, 0], ["Ge", "2b", 0, 0, 0.5], ["S", "8i", 0.1889, 0.1889, 0.3447]], "relaxed_in": "r²SCAN", "starting_structure": "a measured one from the Crystallography Open Database"}, "values": {"sites": {"Ag": {"Vzz_1e21_V_per_m2": 11.4, "asymmetry": 0.0}, "Ba": {"Vzz_1e21_V_per_m2": -1.84, "asymmetry": 0.0, "isotope": "137Ba", "quadrupole_coupling_size_MHz": 10.5, "highest_NQR_line_MHz": 5.25}, "Ge": {"Vzz_1e21_V_per_m2": 1.11, "asymmetry": 0.0, "isotope": "73Ge", "quadrupole_coupling_size_MHz": 5.26, "highest_NQR_line_MHz": 0.876}, "S": {"Vzz_1e21_V_per_m2": 12.6, "asymmetry": 0.67, "Vzz_axis": "towards a neighbouring Ge", "isotope": "33S", "quadrupole_coupling_size_MHz": 21.1, "highest_NQR_line_MHz": 11.3}}}, "ground_state": {"method": "r²SCAN", "program": "dft", "energy_above_hull_meV_per_atom": 0, "magnetic_order": "none"}, "notes_on_the_results": {"notes": ["By Löwdin's projections, S's p orbital along the axis of Vzz holds 1.33 electrons, and the two across it 1.72 each on average. These counts move charge from anions to cations, so they compare only between sites with like neighbours, and to about 0.03 electron. They can explain a change of tens of percent in a gradient, but no smaller one."]}, "run_times": {"this_property": ["r²SCAN single point with electric field gradients (8 atoms, 192 k-points): 9 s on 4 vCPUs (AMD EPYC).", "r²SCAN single point (8 atoms, 192 k-points): 10 s on 4 vCPUs (AMD EPYC).", "Together these used 76 vCPU-seconds."]}}